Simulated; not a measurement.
{"formula": "BaZr2F10", "space_group": "C2/c", "property": "point defect", "of": {"defect": "interstitial H"}, "method": {"name": "HSE06 supercell at one k-point, with the atoms held where r²SCAN left them after a search in PBEsol, and corrected for its size", "program": "VASP 6.6.1, with our DFT code for the band gap and the permittivities, and pydefect 0.10.1 for the correction", "known_error": "Hydrogen's levels were 0.09 eV from measured ones on average in eight semiconductors, though in wide gaps it came out deep where a shallow state is also seen."}, "notes": ["Charges from +1 to −1 were calculated, in a supercell of 78 atoms whose images lie 11.5 Å apart. There, at one mean-value k-point, away from Γ, VASP relaxed eleven defect structures with PBEsol, and then, with r²SCAN, the best at each charge that the defect held. A relaxation stops, often at its first step in the second functional, once it is predicted to gain under 4 meV more in the first or 8 meV in the second, and that gain is counted. One that runs out of steps may have up to 50 meV left. The size correction (after Kumagai and Oba) uses a static permittivity of 7.5 to 8.8 by axis.", "Only its likeliest places were calculated, so a lower one may have been missed.", "The remaining notes are on the crystal's structure and ground state.", "The gap of a halide in r²SCAN is typically 25 to 35% too narrow, by our tests."], "caution": "Some of these results are doubtful; see the notes after them.", "values": {"stable_charges": null, "transition_levels": null}, "structure": {"cell": {"a": 6.074, "b": 15.644, "c": 8.779, "beta": 106.65}, "sites": [["Ba", "4e", 0, 0.0699, 0.25], ["Zr", "8f", 0.1874, 0.3447, 0.0972], ["F", "4e", 0, 0.2988, 0.25], ["F", "4e", 0, 0.7987, 0.25], ["F", "8f", 0.1121, 0.3602, 0.5636], ["F", "8f", 0.1487, 0.2068, 0.0701], ["F", "8f", 0.194, 0.0552, 1.0001], ["F", "8f", 0.2412, 0.4328, 0.2663]], "relaxed_in": "r²SCAN", "starting_structure": "a measured one from the Crystallography Open Database"}, "ground_state": {"method": "r²SCAN", "program": "our DFT code", "energy_above_hull_meV_per_atom": 14, "magnetic_order": "none"}, "notes_on_the_results": {"notes": ["VASP then ran HSE06 on three of the defect's structures and on the perfect cell, with the atoms held. Those are the states that were stable in r²SCAN or might become so, and the hybrid hasn't tested any other charge. The valence-band top is the perfect cell's highest level, moved by r²SCAN's step from its k-point to the true top, and the gap of 8.3 eV is HSE06's by our DFT code.", "Its levels in HSE06 aren't settled, since not every run finished soundly.", "Counting from the valence-band top, the study from r²SCAN's energies, in the same gap, has (+1/−1) at 6.00 eV.", "These further numbers aren't settled. By HSE06's own states, at +1 and −1, (+1/−1) lies 2.16 eV below the conduction-band bottom."]}, "run_times": {"this_property": ["Our DFT code, r²SCAN single point (26 atoms, 24 k-points): 19 s on 4 vCPUs (AMD EPYC).", "Our DFT code, HSE06 single point with band energies (26 atoms, 12 k-points, bands at 2 k-points): 95 s on 16 vCPUs (AMD EPYC).", "Our DFT code, r²SCAN single point with band energies (26 atoms, 60 k-points, bands at 4 k-points): 10 s on 16 vCPUs (AMD EPYC).", "Our DFT code, r²SCAN DFPT Γ-point phonons, permittivity and Born charges with their ground state (26 atoms, 24 k-points, further k-points of its own for the field's response): 78 s on 16 vCPUs (AMD EPYC).", "pydefect, finite-size charge corrections, 13 runs: 2 to 3 s each on 4 vCPUs, summing to 27 s.", "Its runs, timed or not, include those on the perfect crystal, and the semilocal search for the defect's structures."]}}